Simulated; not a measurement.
{"formula": "Gd4B4O11F2", "space_group": "C2/c", "property": "lattice thermal conductivity", "of": {"temperature_K": 300}, "method": {"name": "the phonons' Boltzmann equation with three-phonon, four-phonon and isotope scattering but none by spins, and wave-like tunnelling between branches, on forces from r²SCAN", "program": "The DFT code, phono3py 4.13 and FourPhonon 1.3, with our own scripts for the force constants", "known_error": "In our test of r²SCAN near 300 K on 44 crystals that are bonded in three dimensions, it lay typically 13% above single crystals' measured values and 50% above polycrystals', and one in ten was off by a factor of 2. None of those was a metal or a magnet, or held hydrogen."}, "notes": ["The crystal is taken as perfectly ordered, and any mixing of its elements on one kind of site, as in a solid solution, would usually lower the conductivity, and greatly if their masses differ widely.", "The conductivity is a mean over directions, for the perfect lattice as it is at 0 K, whether or not that survives to this temperature.", "The force constants were fitted to the forces in 70 randomly displaced supercells, with Born charges found by perturbation theory with PBEsol, on the crystal as relaxed in that.", "The forces are those of the antiferromagnetic state that was calculated, at 0 K. Heat that the spins carry is left out, and so is their scattering of phonons. That scattering would lower the lattice's part, above all where the spins are disordered. In our test at 300 K, MnF₂, MnO and MnTe, and NiO and Fe₂O₃ with a U, came out at 0.7 to 1.4 times their measured conductivities, but Cr₂O₃ at 3.4 times.", "The strongest bonds set the cubic forces' share, which says little of a loosely held atom.", "The carriers' medians are weighted by the heat that each mode carries, and that of the free path needn't be the product of the other two. These medians follow whichever modes still carry the heat, so more scattering can raise them.", "Branches are counted from the lowest at each wavevector.", "The phonons' mesh has 126 wavevectors, and a listed mode's share of the heat is that of all its equivalent wavevectors together. The modes nearest Γ also stand for the longer waves that the mesh misses, so their shares, and those of the lowest frequencies, depend on the mesh.", "Tunnelling between branches is in the conductivity, and is left out of the shares of the heat and of the medians.", "An element's sites are numbered in the order in which the structure lists them.", "The heat capacity and the diffusivity too are the vibrations' alone.", "Wavevectors q are in the reciprocal axes of the conventional cell.", "The remaining notes are on the crystal's structure and ground state.", "The gap in r²SCAN is typically 20 to 30% too narrow, by our tests.", "r²SCAN can choose the wrong magnetic order, or give one to a crystal that really has none."], "caution": "Some of these results are doubtful; see the notes after them.", "structure": {"cell": {"a": 13.598, "b": 4.638, "c": 13.734, "beta": 91.19}, "sites": [["Gd", "8f", 0.0591, 0.0208, 0.3705], ["Gd", "8f", 0.2202, 0.0181, 0.13], ["B", "8f", 0.0931, 0.4767, 0.214], ["B", "8f", 0.0955, 0.454, 0.5247], ["O", "4e", 0, 0.3467, 0.25], ["O", "8f", 0.0796, 0.1648, 0.535], ["O", "8f", 0.0877, 0.3686, 0.1057], ["O", "8f", 0.0989, 0.2206, 0.7246], ["O", "8f", 0.1144, 0.4402, 0.9343], ["O", "8f", 0.1742, 0.3153, 0.257], ["F", "8f", 0.2305, 0.0247, 0.4232]], "relaxed_in": "r²SCAN", "starting_structure": "a calculated one from the Materials Project"}, "values": {"conductivity_W_per_m_K": 1.8, "conductivity_by_axis_W_per_m_K": null, "principal_conductivities_W_per_m_K": null, "isotopically_pure_conductivity_W_per_m_K": 1.8, "conductivity_in_100_nm_grains_W_per_m_K": 1.5, "frequency_below_which_heat_is_carried_in_100_nm_grains_cm-1": {"50%": 64, "90%": 338}, "percent_of_heat_by_the_lowest_three_branches_in_100_nm_grains": 50, "lattice_thermal_diffusivity_mm2_per_s": 0.68, "isochoric_heat_capacity_MJ_per_m3_K": 2.65, "heat_carriers": {"median_free_path_nm": 14, "median_speed_km_per_s": 2.5, "median_lifetime_ps": 5.4, "percent_of_heat_capacity_that_carries_half_the_heat": 0.53}, "frequency_below_which_heat_is_carried_cm-1": {"50%": 50, "90%": 301}, "percent_of_heat_by_frequency_cm-1": {"0 to 50": 40, "50 to 100": 35, "100 to 150": 7, "150 to 200": 3, "200 to 250": 3, "250 to 300": 2, "300 to 350": 3, "350 to 400": 1, "400 to 450": 1, "450 to 500": 2, "over 500": 4}, "percent_of_heat_by_branch": {"1": 24, "2": 20, "3": 15, "4": 5, "5": 5, "6": 2, "7 to 126": 29}, "modes_that_carry_the_most_heat": [{"branch": 3, "at": "q = (1/3, 0, 0)", "equivalent_wavevectors": 2, "frequency_cm-1": 50, "speed_km_per_s": 5.8, "lifetime_ps": 15, "percent_of_heat": 9.9}, {"branch": 1, "at": "q = (1/3, 0, 0)", "equivalent_wavevectors": 2, "frequency_cm-1": 24, "speed_km_per_s": 3.1, "lifetime_ps": 30, "percent_of_heat": 5.5}, {"branch": 1, "at": "q = (0, 0, 1/3)", "equivalent_wavevectors": 2, "frequency_cm-1": 25, "speed_km_per_s": 3.1, "lifetime_ps": 27, "percent_of_heat": 5.3}, {"branch": 2, "at": "q = (0, 1/7, 1/3)", "equivalent_wavevectors": 4, "frequency_cm-1": 42, "speed_km_per_s": 2.9, "lifetime_ps": 9.4, "percent_of_heat": 3.1}, {"branch": 2, "at": "q = (1/3, 0, 0)", "equivalent_wavevectors": 2, "frequency_cm-1": 26, "speed_km_per_s": 3.1, "lifetime_ps": 16, "percent_of_heat": 3.1}, {"branch": 2, "at": "q = (0, 1/7, 0)", "equivalent_wavevectors": 2, "frequency_cm-1": 34, "speed_km_per_s": 3.1, "lifetime_ps": 12, "percent_of_heat": 3.0}, {"branch": 2, "at": "q = (1/3, 1/7, 0)", "equivalent_wavevectors": 4, "frequency_cm-1": 45, "speed_km_per_s": 3.0, "lifetime_ps": 8.2, "percent_of_heat": 2.9}, {"branch": 1, "at": "q = (0, 1/7, 1/3)", "equivalent_wavevectors": 4, "frequency_cm-1": 40, "speed_km_per_s": 2.9, "lifetime_ps": 6.3, "percent_of_heat": 2.1}], "heat_capacity_weighted_anharmonic_linewidth_percent_of_frequency": 2.9, "cubic_forces_at_classical_thermal_displacements_percent_of_harmonic": 12, "four_phonon_percent_of_heat_carrying_phonons_scattering": 10, "tunnelling_percent_of_conductivity": 28}, "ground_state": {"method": "r²SCAN", "program": "dft", "energy_above_hull_meV_per_atom": 16, "magnetic_order": "antiferromagnetic", "kind_of_order_is_decided_in_this_method": false}, "notes_on_the_results": {"notes": ["The direction of the lowest principal value lies 17° from the normal to a and b.", "The values by direction aren't settled, since the mesh of phonons is too coarse for them.", "The conductivity would be 9% higher without four-phonon scattering, and unchanged in the relaxation-time approximation.", "Our own correction for the longest sound waves, which phono3py's mesh samples poorly, gives 14% of the conductivity.", "The grains' walls are taken to scatter every phonon. The conductivity in grains includes 0.50 W/(m K) of tunnelling, which was calculated again with the walls' scattering added to the modes' widths.", "Tunnelling isn't calculated again for the mean values without four-phonon scattering and with one isotope of each element, but is held at 0.50 W/(m K).", "By the fitted force constants, the lowest optical mode at Γ is 61 cm⁻¹, moving the atoms mostly along a, with 89% of its kinetic energy on Gd (62% on Gd1 and 27% on Gd2); and the lowest mode of the waves that double the cell, at q = (0, 0, 1/2), is 35 cm⁻¹, with 71% of its kinetic energy on Gd (40% on Gd2 and 31% on Gd1) and 21% on O. Under 40 cm⁻¹ the fit can be off by tens of cm⁻¹, and can hide a weak instability. A mode can be low because its atoms are heavy, so these shares needn't show which atom is held most loosely.", "A separate calculation of its harmonic spectrum, by frozen waves, found no imaginary mode at its own wavevectors.", "The remaining notes are on the crystal's structure and ground state.", "The magnetic order is undecided, since the lowest states are too close to rank with confidence.", "The gap depends on the order: in r²SCAN and on the same k-points, another state, with a net moment of 7.0 μB per formula unit, has a gap that is 0.06 eV narrower."]}, "run_times": {"this_property": ["Drawing of randomly displaced supercells: 7 s on 4 vCPUs (AMD EPYC).", "r²SCAN single point, 74 runs (spin-polarised): from 16 s (126 atoms, 2 k-points) to 5.7 min (210 atoms, 6 k-points) on 16 vCPUs, summing to 81 min.", "PBEsol single point, 2 runs (42 atoms, spin-polarised): 42 s (24 k-points) and 95 s (96 k-points) on 16 vCPUs (Intel Xeon).", "PBEsol relaxation (42 atoms, 24 k-points, spin-polarised, 8 steps): 71 s on 16 vCPUs (Intel Xeon).", "PBEsol single point with band energies, 2 runs (42 atoms, 96 k-points, spin-polarised): 2.3 min (bands at 76 k-points) and 3.0 min (bands at 49 k-points) on 16 vCPUs (Intel Xeon).", "PBEsol DFPT permittivity and Born charges with their ground state (42 atoms, 24 k-points, further k-points of its own for the field's response, spin-polarised): 59 s on 16 vCPUs (AMD EPYC).", "phono3py and FourPhonon, phonon Boltzmann transport with three-phonon scattering and randomly sampled four-phonon processes, after a fit of force constants to given forces (42 atoms, 126 three-phonon q-points): 17 min on 16 vCPUs (AMD EPYC).", "Together these used 29 vCPU-hours."]}}